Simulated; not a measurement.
{"formula": "Bi3NbO7", "space_group": "P-1", "property": "point defect", "of": {"defect": "O vacancy", "site": ["O", "2i", 0.2752, 0.0392, 0.4337]}, "method": {"name": "DD-RSH-CAM supercell at one k-point, with the atoms held where r²SCAN left them after a search in PBEsol, and corrected for its size", "program": "VASP 6.6.1, with our DFT code for the band gap and the permittivities, and pydefect 0.10.1 for the correction", "known_error": "Seven anion vacancies' levels were 0.2 eV from measured ones on average."}, "notes": ["Only the nearest neighbours are listed, so longer bonds may be left out.", "The remaining notes are on the crystal's structure and ground state.", "With spin–orbit coupling a gap in r²SCAN is usually too narrow, so it needn't be nearer the real one than the gap without."], "caution": "Some of these results are doubtful; see the notes after them.", "values": {"host_band_gap_eV": 4.05, "stable_charges": [2, 0], "further_charges_may_be_stable": true, "transition_levels": [{"charges": "+2/0", "above_valence_band_eV": 3.15, "below_conduction_band_eV": 0.9}]}, "structure": {"cell": {"a": 6.657, "b": 6.966, "c": 7.64, "alpha": 73.15, "beta": 88.9, "gamma": 75.6}, "sites": [["Bi", "2i", 0.2599, 0.4884, 0.3805], ["Bi", "2i", 0.2657, 0.5389, 0.8719], ["Bi", "2i", 0.4841, 0.0148, 0.7569], ["Nb", "1a", 0, 0, 0], ["Nb", "1b", 0, 0, 0.5], ["O", "2i", 0.0924, 0.9295, 0.7684], ["O", "2i", 0.1036, 0.6978, 0.1264], ["O", "2i", 0.0972, 0.697, 0.5278], ["O", "2i", 0.2752, 0.0392, 0.4337], ["O", "2i", 0.2753, 0.0501, 0.0331], ["O", "2i", 0.4736, 0.3819, 0.689], ["O", "2i", 0.4725, 0.3343, 0.1292]], "relaxed_in": "r²SCAN", "starting_structure": "a guess, made by putting other elements into another crystal's structure, and relaxing or resizing it with learned potentials"}, "ground_state": {"method": "r²SCAN", "program": "our DFT code", "energy_above_hull_meV_per_atom": 0, "magnetic_order": "none"}, "notes_on_the_results": {"notes": ["By its imaginary polar vibration the perfect crystal would distort at 0 K, and these numbers are for the undistorted form.", "Charges from +2 to 0 were calculated, in a supercell of 66 atoms whose images lie 10.0 Å apart. There, at one mean-value k-point, away from Γ, VASP relaxed ten defect structures with PBEsol, and then, with r²SCAN, the best at each charge that the defect held. A relaxation stops, often at its first step in the second functional, once it is predicted to gain under 4 meV more in the first or 8 meV in the second, and that gain is counted. One that runs out of steps may have up to 50 meV left. The size correction (after Kumagai and Oba) uses a static permittivity taken as 67 to over 200 by axis. In our DFT code's perturbation theory with r²SCAN a polar vibration is imaginary, at 79i cm⁻¹, so the crystal has no static permittivity of its own, and that vibration is taken as real and very soft. Of two sites it is on the one that is lowest at a charge of +2, by 0.17 eV in PBEsol. Its other charges were started only there, and on another site its levels may differ. Of the seven sites that O has, only three were calculated.", "VASP then ran DD-RSH-CAM on four of the defect's structures and on the perfect cell, with the atoms held. Those are the states that were stable in r²SCAN or might become so, and the hybrid hasn't tested any other charge. The valence-band top is the perfect cell's highest level, moved by r²SCAN's step from its k-point to the true top, and the gap of 4.0 eV is DD-RSH-CAM's by our DFT code. These values leave out spin–orbit coupling, which narrows the ground state's gap by 0.26 eV. DD-RSH-CAM's share of exact exchange falls from 100% at short range to 16% at long range, which is the inverse of the crystal's electronic permittivity, and is half way between at 0.4 Å. Where a band edge is made of d levels whose shell isn't full, DD-RSH-CAM's gap can be far too wide: by 1 to 3 eV in the monoxides from MnO to NiO (Liu et al., 2020, J. Phys.: Condens. Matter 32, 015502). In our tests it is 0.7 eV too wide in TiO₂, whose shell is empty, and in LiCoO₂, whose cobalt has no moment, it is 6.5 eV where HSE06 gives 4.2.", "As the Fermi level rises through the gap, the defect's charge goes from +2 to 0. (+2/0) lies 3.15 eV above the valence-band top and 0.90 eV below the conduction-band bottom. It takes more than one electron at once (negative U), and there the charge +1 lies 0.13 eV higher. No negative state was found to be stable in the gap.", "Counting from the valence-band top, the study from r²SCAN's energies, in HSE06's gap of 3.5 eV, has (+2/0) at 2.70 eV. That puts (+2/0) 0.82 eV below HSE06's conduction-band bottom.", "At a charge of +2, one O atom nearby moves 1.0 Å, to lie between two empty sites, and then has 1 Nb at 1.93 Å and 1 Bi at 2.24 Å. At a charge of 0, its nearest Nb (at first 1.95 Å away) moves about 0.1 Å outwards, and its nearest Bi (at first 2.18 Å away) moves about 0.4 Å inwards.", "At a charge of +2, DD-RSH-CAM leaves a force of 0.7 eV/Å, net of any in the perfect cell, on an atom, so that state might gain up to some tenths of an eV by relaxing.", "It didn't settle on every site, so a lower one may have been missed. No run was made at a negative charge, since the search stops where PBEsol shows no level of the defect's own for more electrons, so such a state isn't ruled out.", "The remaining notes are on the crystal's structure and ground state.", "Without spin–orbit coupling, a wide gap in r²SCAN of an oxide of Bi is typically within about 10% of the measured edge of absorption."]}, "run_times": {"this_property": ["Our DFT code, r²SCAN DFPT permittivity and Born charges with their ground state (22 atoms, 36 k-points, further k-points of its own for the field's response): 54 s on 16 vCPUs (AMD EPYC).", "Our DFT code, RPA@r²SCAN dielectric matrix at one q-point with its ground state (22 atoms, 2 k-points, 1,368 empty bands, 150 eV screening cutoff): 45 s on 16 vCPUs (AMD EPYC).", "Our DFT code, DD-RSH-CAM single point (22 atoms, 36 k-points): 3.9 min on 16 vCPUs (AMD EPYC).", "Our DFT code, DD-RSH-CAM's screened stand-in single point with band energies (22 atoms, 36 k-points, bands at 3 k-points): 3.8 min on 16 vCPUs (AMD EPYC).", "Our DFT code, r²SCAN single point (22 atoms, 36 k-points): 15 s on 4 vCPUs (AMD EPYC).", "Our DFT code, HSE06 single point with band energies (22 atoms, 36 k-points, bands at 3 k-points): 4.2 min on 16 vCPUs (AMD EPYC).", "Our DFT code, r²SCAN single point with band energies (22 atoms, 75 k-points, bands at 4 k-points): 12 s on 16 vCPUs (AMD EPYC).", "Our DFT code, r²SCAN DFPT Γ-point phonons, permittivity and Born charges with their ground state (22 atoms, 36 k-points, further k-points of its own for the field's response): 92 s on 16 vCPUs (AMD EPYC).", "pydefect, finite-size charge corrections, 16 runs: 2 to 5 s each on 4 vCPUs, summing to 41 s.", "Its runs, timed or not, include those on the perfect crystal, and the semilocal search for the defect's structures."]}}